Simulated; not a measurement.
{"fragment": "MoCl2", "formula": "MoCl2", "covered_by": "N*, 8 in the cell, or 7.1 a nm²", "face": "Mo(110)", "about": "Part of a network of reactions for the thermal atomic layer deposition of Mo on itself. The slab was cut from the crystal at rev-vdW-DF2's lattice (a = 3.149 Å), and is 6.7 Å thick, with its lowest 50% of atoms held. In rev-vdW-DF2's tests of this slab with Cl, CO and an adatom, a finer k-mesh than the energies' moved an energy of adsorption by up to 0.03 eV (1.5%), a wider cell (where the site was the same) by 0.02 eV (0.8%), and more held layers by 0.02 eV (0.9%), where the percentages are of those energies' mean size. ", "method": "Plane-wave PAW DFT in our DFT code. rev-vdW-DF2 made the structures and vibrations, from starts that learned potentials proposed, and r²SCAN+rVV10, optB88-vdW and RPBE are single points on those structures. optB88-vdW is close kin to rev-vdW-DF2, so their agreement shows little. RPBE has no dispersion, so it binds large fragments too weakly, to the slab and to each other. A star marks what is adsorbed. Energies are electronic, with no zero-point energy unless they say so. PET-MAD ran with D3 dispersion. The slab is Mo64, with its lowest 32 atoms held, in a cell of 1.12 nm² by 25 Å, with a dipole correction. Its k-mesh is 2×2 shifted for structures and 3×3 for energies, which are extrapolated from a Gaussian smearing of 0.2 eV. Each energy had a search for lower electronic states. rev-vdW-DF2's also tested for a magnet, and the other methods have spin only where it found one. In a bond or a structure the slab's atoms are marked (s) and the layer's (l), and z is from the slab's highest atom under the layer alone. Atoms count as bonded within 1.22 times the sum of their covalent radii plus 0.1 Å, and hollows of different stacking aren't told apart. Wavenumbers are with the slab held still, so by the reduced mass the stretch of a bond to one of its atoms is too low, by up to about half where that atom is much the lighter. The layer is held still too, so the stretch of a heavy atom's bond to one of its light atoms can be several times too low. The layer's copies are spectators, and whatever the equation names is added to them. Every structure has that same count, which stay whole on the slab but are arranged anew, and its energy is taken against the layer alone, as its own search arranged it, which needn't be the lowest way. What is added can squeeze the spectators into the rest of a small cell, which can cost more than on a wide face at this coverage. Only a metal atom that is added, bare or in a complex, may bond to spectators, and not if one of its ligands is their like. Any other bond to one counts as another species, and so as another step. Whether such a layer would form, or last at a process's temperature, isn't tested here.", "the_layer_alone_in_rev-vdW-DF2": {"copies_by_their_bonds": {"N to 3 Mo": 6, "N to 4 Mo": 2}}, "known_errors": ["Against 9 binding energies of H, O and small molecules on Ru, Rh and Ir, derived from measurements, the mean absolute error was 0.33 eV (29% of the mean size) in rev-vdW-DF2, 0.49 (43%) in r²SCAN+rVV10, 0.33 (29%) in optB88-vdW and 0.29 (25%) in RPBE. In rev-vdW-DF2, all of them were too strong. RPBE's error is mostly that of NH₃ and two alkanes, which it binds too weakly or not at all. In rev-vdW-DF2, 7 differences between them of over 0.2 eV (0.61 on average) were 25% off, and 100% had the right sign. So rev-vdW-DF2 missed our pass mark (0.2 eV and 25%, with differences under 50% off and 85% right in sign). Trends between faces are barely tested. No measured case had a halogen, a precursor or a large ligand, or was on Mo or a compound.", "In all 26 whole reactions that were checked against tabulated enthalpies (of metal halides, carbonyls and RuO₄), all four methods put the way from the gaseous precursor to the film too far uphill, by a mean 1.6 to 1.9 eV a molecule (47% to 57% of the mean size). Their spread doesn't show this error, and how it's shared among the steps is unknown.", "That check is of clean faces. Among spectators only two values were checked, water's binding among O on Ru and CO's barrier to burning among O on Rh (with 0.44 of a layer, against the measured 0.5), and the mean absolute error was 0.18 eV (20% of the mean size) in rev-vdW-DF2, 0.33 (37%) in r²SCAN+rVV10, 0.18 (21%) in optB88-vdW and 0.27 (30%) in RPBE. These are too few for a pass.", "A lower arrangement may exist. A fragment that is no step's reactant has seldom had such a start.", "Of 161 random states and tops on covered faces, a search twice as long from another seed found one lower by over 0.1 eV for 29 (18%), by 1.12 eV at most, and only a higher one for 25. It found one for 1 of the 2 that had none.", "In 14 random cases with no spin in the narrower cells, VASP's r²SCAN+rVV10 gave the saddles' heights over their two ends within 0.008 eV of this program's on average (1.0% of their mean size), and 0.04 eV at worst."], "search": "The learned potential PET-MAD relaxed 56 starts, and then 32 changes to the lowest. One more had DFT's state on the clean face, held while the spectators settled. Some were set aside, as it broke up (2 starts). Another learned potential relaxed the lowest again. DFT relaxed 7 of the proposed structures. The given state is from one that was taken from the path of a step.", "reaction": "Mo(solid) + 2 HCl(g) → MoCl2* + H2(g)", "its_energy_eV": {"covered": {"rev-vdW-DF2": -2.27, "r²SCAN+rVV10": -2.32, "optB88-vdW": -2.4, "RPBE": -1.37, "range": "1.03 eV, 49% of their mean size (0.13 eV without RPBE)", "signs": "agree"}, "clean": {"rev-vdW-DF2": -2.91, "r²SCAN+rVV10": -3.09, "optB88-vdW": -3.1, "RPBE": -2.19}}, "rise_from_the_clean_face_eV": {"rev-vdW-DF2": 0.65, "r²SCAN+rVV10": 0.77, "optB88-vdW": 0.7, "RPBE": 0.82, "range": "0.17 eV, 23% of their mean size (0.12 eV without RPBE)", "signs": "agree"}, "in_rev-vdW-DF2": {"bonded": "Mo to 4 Mo; Cl to 2 Mo; Mo to a spectator's N (×2)", "bonded_on_the_clean_face": "Mo to 4 Mo; Cl to 1 Mo (×2)", "bonds_to_the_slab_Å": {"Mo1–Mo(s)": [2.56, 2.6, 2.91, 2.95], "Cl2–Mo(s)": [2.57, 2.82]}, "own_bonds_Å": {"Mo1–Cl2": 2.63, "Mo1–Cl3": 2.29}, "bader_charge_e": 0.16, "bader_charges_e": {"Mo1": 1.22, "Cl2": -0.55, "Cl3": -0.51}, "work_function_eV": {"the_layer_alone": 5.34, "with_it": 5.61}, "wavenumbers_cm-1": "55 73 92 130 169 202 208 235 387", "to_the_nearest_spectators_Å": ["Mo1–N(l) 2.01", "Mo1–N(l) 2.07", "Cl2–N(l) 3.38"], "structure_Å": "Mo1 0.00 0.00 1.85; Cl2 0.92 -2.43 2.24; Cl3 -1.32 -0.11 3.72; Mo(s) -0.99 -1.26 -0.15; Mo(s) -1.95 1.34 0.09; Mo(s) 1.71 -1.45 0.00; Mo(s) 0.82 1.22 -0.29; Mo(s) -0.17 -3.72 -0.02; N(l) 1.90 0.24 1.24; N(l) -0.40 1.94 1.25; N(l) 1.95 -5.42 1.03"}, "run_times": ["a search for a fragment's layers with the learned potential PET-MAD (86 atoms): 2,232 s on 16 vCPUs (AMD EPYC).", "anneals by molecular dynamics, and relaxations with a learned potential, and not DFT (72 atoms): 93 s on one shared H100.", "relaxations with a learned potential, and not DFT, 2 runs (72 to 75 atoms): 2 s each on one shared H100.", "rev-vdW-DF2 relaxation of a slab in our DFT code, 12 runs (72 to 75 atoms): 46 to 412 s each on 16 vCPUs (AMD EPYC, Intel Xeon).", "rev-vdW-DF2 single point on a slab in our DFT code, with a search for lower electronic states, 4 runs (72 to 75 atoms): 85 to 920 s each on 16 vCPUs (AMD EPYC, Intel Xeon).", "a search for a fragment's poses with the learned potential PET-MAD (67 atoms): 93 s on 16 vCPUs (AMD EPYC).", "a search for a fragment's poses among spectators with the learned potential PET-MAD (75 atoms): 298 s on 16 vCPUs (Intel Xeon).", "a search for spectators' places around a held fragment with the learned potential PET-MAD (75 atoms): 119 s on 16 vCPUs (Intel Xeon).", "r²SCAN+rVV10 single point on a slab in our DFT code, with a search for lower electronic states, 2 runs (72 to 75 atoms): 168 to 176 s each on 16 vCPUs (AMD EPYC).", "optB88-vdW single point on a slab in our DFT code, with a search for lower electronic states, 2 runs (72 to 75 atoms): 47 to 127 s each on 16 vCPUs (AMD EPYC).", "RPBE single point on a slab in our DFT code, with a search for lower electronic states, 2 runs (72 to 75 atoms): 41 to 53 s each on 16 vCPUs (AMD EPYC, Intel Xeon).", "rev-vdW-DF2 force constants of an adsorbate by finite differences in our DFT code (75 atoms): 1,277 s on 16 vCPUs (Intel Xeon)."]}